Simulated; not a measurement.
{"formula": "KAsBrF3", "space_group": "P-1", "property": "effective masses", "method": {"name": "r²SCAN without spin–orbit coupling or phonons, as the bare bands' conductivity masses, averaged over each edge's carriers at 300 K", "program": "The DFT code and BoltzTraP2 26.3.1", "known_error": "We have no test on bands as narrow as its holes', whose masses depend strongly on the functional, and whose real carriers often hop as small polarons, while in our tests the electrons' masses of 12 semiconductors were 8% off HSE06's."}, "notes": ["A carrier's mass is the harmonic mean over directions.", "The distance to the next band is the least at one k-point, among the states within 0.1 eV of the edge.", "Values are capped at 50 mₑ. A heavier mass is only rough, and the interpolation's noise can make it far too light.", "Coordinates of k are in the reciprocal axes of the conventional cell.", "The remaining notes are on the crystal's structure and ground state.", "The gap of a halide in r²SCAN is typically 25 to 35% too narrow, by our tests."], "structure": {"cell": {"a": 4.582, "b": 7.473, "c": 8.328, "alpha": 111.59, "beta": 99.81, "gamma": 105.77}, "sites": [["K", "2i", 0.025, 0.3379, 0.1757], ["As", "2i", 0.3247, 0.1632, 0.7186], ["Br", "2i", 0.4438, 0.7702, 0.5845], ["F", "2i", 0.2656, 0.1299, 0.9148], ["F", "2i", 0.2609, 0.7382, 0.1764], ["F", "2i", 0.3433, 0.425, 0.8115]], "relaxed_in": "r²SCAN", "starting_structure": "a calculated one from the Open Quantum Materials Database"}, "values": {"electron_mass_mₑ": 2.6, "electron_masses_by_direction_mₑ": {"at 20° from a": 1.7, "at 8° from the normal to the ac plane": 2.9, "at 8° from [101]": 4.1}, "electron_density_of_states_mass_mₑ": 2.5, "effective_density_of_conduction_states_at_300_K_per_cm3": 1e+20, "conduction_bottom_at": "zone-boundary point k = (0, 0.5, −0.5)", "distance_to_the_next_conduction_band_eV": 0.09, "hole_mass_mₑ": 6.3, "hole_masses_by_direction_mₑ": {"at 13° from b": 2.8, "at 4° from a": 9.9, "at 3° from the normal to the ab plane": "over 50"}, "hole_density_of_states_mass_mₑ": 8.1, "effective_density_of_valence_states_at_300_K_per_cm3": 5.8e+20, "valence_top_at": "zone-boundary point k = (0, 0, 0.5)", "distance_to_the_next_valence_band_eV": 0.12}, "ground_state": {"method": "r²SCAN", "program": "dft", "energy_above_hull_meV_per_atom": 0, "magnetic_order": "none"}, "notes_on_the_results": {"notes": ["Holes, whose edge lies at the zone-boundary point k = (0, 0, 0.5): 2.78 mₑ at 13° from b, 9.90 at 4° from a and 51 at 3° from the normal to the ab plane, with a harmonic mean of 6.26. Their density-of-states mass, with all bands and valleys, is 8.11 mₑ. At the edge's own wavevector, the next band lies 0.42 eV lower. Among the states within 0.1 eV of the edge, that vertical distance falls to about 0.12 eV."]}, "run_times": {"this_property": ["r²SCAN single point with band energies, 5 runs (12 atoms, 45 k-points): from 5 s (bands at 136 k-points) to 18 s (bands at 320 k-points) on 16 vCPUs, summing to 57 s.", "BoltzTraP2, band interpolation and Boltzmann transport (12 atoms, 6 bands, 662 irreducible k-points): 11 s on 4 vCPUs (AMD EPYC).", "Together these used 16 vCPU-minutes."]}}